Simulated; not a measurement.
{"formula": "Ba2V2Te2O11", "space_group": "P2_1/m", "property": "relaxed structure and ground state", "method": {"name": "r²SCAN0", "program": "dft", "in_general": "The crystal is relaxed with density functional theory in a plane-wave PAW code, using r²SCAN0, a hybrid of r²SCAN with a quarter of exact exchange, with spin. DFT starts from a learned potential's guess (PET-MAD or PET-OMat) where that lies near the starting structure, and from the starting structure too where the guess goes far. A few collinear magnetic orders are tried wherever a moment survives, and the relaxation keeps the starting symmetry unless such an order lowers it. All this is at 0 K, for perfectly ordered crystals, without zero-point energy, spin–orbit coupling, a Hubbard U or long-range dispersion forces. Here r²SCAN relaxes each crystal first and searches its magnetic orders. r²SCAN0 then relaxes it again on a coarser k-mesh, and its energy is corrected to the usual mesh by the change that r²SCAN shows between the two. In HSE06, where we tested it, that leaves an error of about 2 meV per atom in an insulator, and up to 20 in a metal. Where both functionals give a crystal no moments and a gap of over 0.15 eV, and r²SCAN shows that the coarser mesh displaces its structure, that is corrected in the same way."}, "structure": {"cell": {"a": 7.502, "b": 7.641, "c": 9.598, "beta": 93.93}, "sites": [["Ba", "2e", 0.1324, 0.25, 0.3542], ["Ba", "2e", 0.8672, 0.25, 0.9287], ["V", "2e", 0.3874, 0.25, 0.0733], ["V", "2e", 0.687, 0.25, 0.5125], ["Te", "4f", 0.2881, 0.0373, 0.7376], ["O", "2e", 0.1979, 0.25, 0.646], ["O", "2e", 0.3335, 0.25, 0.8878], ["O", "2e", 0.4864, 0.25, 0.4377], ["O", "2e", 0.6112, 0.25, 0.1127], ["O", "2e", 0.685, 0.25, 0.6812], ["O", "4f", 0.0831, 0.5194, 0.8179], ["O", "4f", 0.1957, 0.5681, 0.5529], ["O", "4f", 0.2955, 0.0764, 0.14]], "relaxed_in": "r²SCAN0", "starting_structure": "a measured one from the Crystallography Open Database", "before_relaxation": {"space_group": "P2_1/m", "cell": {"a": 7.508, "b": 7.669, "c": 9.571, "beta": 93.57}, "sites": [["Ba", "2e", 0.128, 0.25, 0.3601], ["Ba", "2e", 0.8707, 0.25, 0.9299], ["V", "2e", 0.3898, 0.25, 0.077], ["V", "2e", 0.6846, 0.25, 0.5144], ["Te", "4f", 0.2884, 0.0362, 0.739], ["O", "2e", 0.1929, 0.25, 0.6481], ["O", "2e", 0.3382, 0.25, 0.8904], ["O", "2e", 0.4839, 0.25, 0.437], ["O", "2e", 0.6163, 0.25, 0.1204], ["O", "2e", 0.6766, 0.25, 0.6842], ["O", "4f", 0.0812, 0.5203, 0.8214], ["O", "4f", 0.1947, 0.5665, 0.5503], ["O", "4f", 0.2966, 0.0747, 0.1442]]}}, "values": {"volume_Å3_per_atom": 16.14, "density_g_per_cm3": 4.89, "band_gap_eV": 5.67, "least_direct_gap_eV": 5.7, "magnetic_order": "none"}, "measured": ["Measured at an unlisted temperature: a = 7.508 Å, b = 7.669 Å, c = 9.571 Å and β = 93.57° (Zhang et al., Inorganic Chemistry, 2010; COD 4317374). The relaxed volume is 0.2% smaller. In the measured cell, the relaxed fractional coordinates put every atom within 0.09 Å of its measured place."], "notes_on_the_results": {"notes": ["Relaxed Ba₂V₂Te₂O₁₁: space group P2_1/m, 34 atoms in the primitive cell, 16.14 Å³ per atom, 4.89 g/cm³", "Neighbours: Ba1 has 10 O at 2.72 to 3.11 Å. Ba2 has 8 O at 2.66 to 3.01 Å [1 more O at 3.55 Å]. V1 and V2 have 4 O at 1.62 to 1.80 Å [VO₄ tetrahedron, angles 103 to 113°]. Te has 4 O at 1.82 to 2.18 Å. O1 has 2 Te at 1.95 Å (113° apart) and 1 Ba at 2.81 Å. O2 has 1 V at 1.80 Å and 2 Te at 2.18 Å. O3, O4 and O5 have 1 V at 1.62 to 1.70 Å and 1 Ba at 2.66 to 2.72 Å. O6 has 1 Te at 1.82 Å and 3 Ba (1 at 2.84, 1 at 2.87 and 1 at 3.01 Å). O7 has 1 V at 1.78 Å, 1 Te at 2.03 Å (V–O–Te 118°) and 2 Ba at 3.01 and 3.11 Å. O8 has 1 V at 1.64 Å and 2 Ba at 2.80 and 2.83 Å. The shortest Ba–V distance is 3.41 Å.", "Formation energy: −2.338 eV per atom, from bcc Ba (space group Im-3m), bcc V (space group Im-3m), trigonal Te (space group P3_121) and O₂ molecules.", "Magnetism: no moments.", "r²SCAN had relaxed the crystal to 16.34 Å³ per atom.", "Band gap (r²SCAN0): 5.67 eV, indirect, from the zone-boundary point k = (0.5, 0, 0) to the zone-boundary point k = (0.5, 0, −0.5). The least direct gap is 5.70 eV, at the zone-boundary point k = (0.5, 0, 0). On this structure r²SCAN's gap is 3.65 eV, and its least direct gap is 3.66 eV. Here k is in the reciprocal axes of the conventional cell."]}, "run_times": {"this_calculation": ["The learned potential PET-OMat, first guess at the structure, which DFT may not use (34 atoms): 14 s on 4 vCPUs (Intel Xeon).", "r²SCAN single point, 3 runs (34 atoms): from 13 s (3×3×3 k-mesh, spin-polarised) to 16 s (72 k-points) on 16 vCPUs (AMD EPYC), summing to 43 s.", "r²SCAN single point (34 atoms, 8 k-points): 11 s on 4 vCPUs (AMD EPYC).", "r²SCAN relaxation (34 atoms, 3×3×3 k-mesh, 9 steps): 20 s on 16 vCPUs (AMD EPYC).", "r²SCAN0 relaxation (34 atoms, 8 k-points, 8 steps): 2.6 min on 16 vCPUs (Intel Xeon).", "r²SCAN single point with band energies, 2 runs (34 atoms, 3×3×3 k-mesh): 9 s (bands at 20 k-points) and 22 s (bands at 54 k-points) on 16 vCPUs (AMD EPYC).", "r²SCAN0 single point with band energies (34 atoms, 12 k-points, bands at 2 k-points): 34 s on 16 vCPUs (AMD EPYC).", "Together these used 78 vCPU-minutes."]}}